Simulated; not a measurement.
{"material": "amorphous SiO₂/largely crystalline HfO₂ with an oxide layer of 75% Dy and 25% Lu", "family": "dipole layers between amorphous silica and largely crystalline hafnia", "design": {"dopant": "Dy", "codopant": "Lu", "share": 25}, "added_cations_1e14_per_cm2": {"Dy": 5.44, "Lu": 1.81}, "method": "Learned potentials made this structure. NEP89 quenched the two films, and PET-MAD relaxed them, and then, with every mass set to 25 u, melted the middle of the stack at 5000 K, held it at 3200 K for 4.5 ps, cooled it to 1400 K in 9 ps and then to 100 K, and relaxed it. r²SCAN in our DFT code at 500 eV (PAW, Γ point, dipole correction) then relaxed it for up to 12 steps, towards 0.12 eV/Å. Atoms tagged 0 stayed where the potentials put them, and those tagged 2 moved as one body. The undoped stacks' and crystalline oxides' values were calculated beforehand in our DFT code, with the same PAW files. A threshold shift is the vacuum step of a blank, which is the same stack with a layer of HfO₂, less this stack's. The learned potential is poor for open 4f shells, so it melted Y in place of Dy, and only the DFT relaxation tells the two apart. There Dy is trivalent, with its 4f electrons held in the core, so their levels are left out of the gap.", "check_against_measurements": "This method missed its check: for six elements, differences between mean shifts were 0.32 V off, where 0.25 was allowed and predicting no change gives 0.44. That supports a large change's direction, and not its size. The other quantities are unchecked. Measured with Dy alone, in other stacks: about −0.25 V from a 1 nm cap, of which an unknown share reached the interface (Van Elshocht et al., Journal of Vacuum Science and Technology B 27, 209, 2009). No measured shift was compared for Lu.", "limits": "There is no silicon channel, gate metal or fixed charge, and the layer was put at the interface by hand. The potentials have no explicit long-range electrostatics. PET-MAD's energies favour large dipoles more than r²SCAN's do, so it probably exaggerates differences between layers. The slab's free faces can set its gap. The melt's height is fixed by an assumed volume for each oxide, which the added thickness mostly repeats.", "note": "This is one small glass. Its step scatters from glass to glass by 0.6 to 1.2 V, depending on the layer, so only the mean of many is a prediction. A state's shares are as our DFT code divides it among the atoms, and another division would give other shares.", "caution": "Some of these results are doubtful; see the notes after them.", "zero_of_the_shifts": "The blank only adds HfO₂ to HfO₂, which should shift nothing, yet its vacuum step lies 0.26 ± 0.05 V from that of the stack with no layer, for an unknown cause. So the zero of these shifts is unsure by about that much, and those from the blank were mostly more negative than the measured ones.", "threshold_shift_of_all_cells_V": {"mean": -0.38, "standard_error": 0.07, "cells": 128, "mean_from_the_stack_with_no_layer": -0.116}, "r2SCAN": {"vacuum_step_hafnia_less_silica_eV": -1.949, "slab_gap_eV": 3.294, "highest_filled_state_shares": {"O": 0.94, "Si": 0.01, "Hf": 0.0, "Dy": 0.04, "Lu": 0.0}, "lowest_empty_state_shares": {"O": 0.39, "Si": 0.0, "Hf": 0.6, "Dy": 0.0, "Lu": 0.0}, "threshold_shift_V": 0.365, "largest_force_left_eV_per_angstrom": 0.199, "dopants": {"Dy": {"effective_coordination_number": 5.1, "oxygen_bond_angstrom": 2.271, "share_of_its_oxygens_on_Si": 0.41, "share_of_its_oxygens_on_Hf": 0.59}, "Lu": {"effective_coordination_number": 5.21, "oxygen_bond_angstrom": 2.19, "share_of_its_oxygens_on_Si": 0.27, "share_of_its_oxygens_on_Hf": 0.73}}, "Si_O_Si_bridges": 43, "oxygens_on_one_Si": 10, "O_O_bonds": 0}, "structure_from_the_learned_potentials": {"cell_angstrom": [10.5, 10.5, 29.0], "elements": "O O Si O O O O Si O O O Si O O O Si O Si Si O O O O O O O Si O Si Si O O O Si O O Si O Si O Si O O O O Si O O Si O Si O O O O Si O O Si O O Si Si O O Si Si O Si Si O O O Hf O Hf O Hf Hf Hf Hf Hf O O O O O Hf O O O O O O O Hf O Hf O Hf O Hf O O Hf O Hf O Hf O O O Hf O O O O Hf O O O O O Hf O Hf Hf O O O Hf O Hf O O O O Hf O Hf O O O O O O Dy O Lu O O O O Dy O O O Lu O Dy O Dy Dy Dy", "tags": "01110110011110011111010011011001010100000110011000001100011110110000110111122212122222121112121122212221112212111122212212121121121111112222212111111111111111111111", "positions_angstrom": [[8.967, 6.445, 8.127], [6.007, 2.572, 15.527], [8.016, 3.434, 13.534], [5.006, 6.976, 9.462], [9.405, 0.626, 8.013], [3.677, 10.451, 16.216], [9.378, 4.826, 10.279], [9.169, 3.607, 6.258], [5.308, 5.463, 5.299], [0.758, 10.246, 15.641], [9.276, 4.253, 12.823], [9.421, 7.221, 13.522], [9.496, 8.927, 9.335], [7.286, 8.563, 7.891], [1.901, 3.538, 7.54], [4.908, 8.088, 15.083], [8.51, 0.509, 10.711], [1.983, 4.306, 8.93], [9.609, 0.075, 9.554], [3.114, 9.746, 9.886], [4.008, 9.13, 7.38], [3.545, 4.8, 9.236], [6.119, 5.39, 7.732], [0.86, 5.498, 8.8], [4.95, 0.346, 11.749], [7.499, 2.314, 12.488], [3.455, 10.267, 8.375], [3.537, 7.794, 15.904], [1.379, 1.903, 10.863], [6.698, 5.622, 6.18], [3.082, 10.198, 5.218], [0.51, 0.718, 10.107], [2.336, 0.606, 7.551], [5.726, 9.619, 12.469], [7.866, 4.524, 5.833], [9.392, 0.806, 13.353], [9.377, 0.523, 6.386], [7.292, 7.122, 5.824], [1.704, 3.716, 5.937], [3.676, 7.601, 5.084], [1.979, 0.696, 5.956], [4.918, 9.01, 13.741], [5.457, 6.016, 11.76], [3.804, 6.419, 7.264], [4.608, 0.813, 8.898], [6.944, 5.938, 14.514], [2.978, 1.644, 10.901], [8.884, 2.026, 5.934], [8.414, 7.812, 8.801], [9.402, 3.874, 7.843], [4.685, 5.792, 8.455], [0.396, 0.261, 5.809], [1.358, 3.274, 9.982], [6.775, 4.513, 13.75], [2.661, 4.949, 5.374], [9.754, 5.168, 8.748], [0.123, 4.007, 5.576], [1.09, 4.96, 12.066], [8.213, 0.837, 12.3], [5.887, 8.565, 11.312], [9.719, 6.743, 12.023], [7.172, 8.71, 6.257], [10.046, 5.192, 11.696], [0.95, 2.168, 12.365], [8.358, 9.813, 5.888], [4.127, 9.036, 5.763], [3.829, 6.07, 5.681], [2.122, 2.226, 5.381], [6.051, 7.077, 10.719], [4.02, 0.531, 10.461], [5.762, 9.239, 5.591], [7.561, 7.16, 10.07], [0.313, 4.343, 20.15], [5.461, 0.885, 16.476], [3.544, 2.45, 16.599], [3.895, 9.464, 22.381], [0.393, 5.583, 23.861], [2.142, 1.628, 23.484], [0.237, 8.55, 18.611], [7.39, 4.22, 22.391], [7.34, 8.96, 17.762], [2.143, 6.88, 23.489], [9.133, 5.63, 21.909], [7.395, 8.028, 23.916], [9.13, 0.38, 21.898], [0.392, 8.026, 23.912], [8.825, 7.279, 18.538], [0.392, 4.217, 22.386], [7.563, 5.517, 15.965], [9.503, 4.81, 17.784], [8.711, 3.045, 14.948], [5.645, 8.35, 22.1], [3.806, 4.459, 20.244], [2.142, 5.629, 21.906], [3.91, 9.65, 20.232], [3.842, 3.187, 18.489], [7.39, 2.775, 23.914], [7.392, 9.466, 22.381], [9.139, 3.104, 22.097], [9.24, 5.66, 19.761], [9.142, 8.35, 22.097], [0.391, 9.465, 22.383], [7.387, 0.333, 23.855], [1.771, 1.806, 18.551], [9.289, 6.541, 16.55], [0.51, 7.004, 19.892], [9.138, 1.629, 23.483], [5.641, 3.103, 22.1], [2.362, 0.336, 19.884], [5.644, 5.632, 21.908], [5.611, 10.164, 18.207], [9.99, 8.663, 13.838], [0.444, 3.332, 18.002], [7.409, 1.839, 20.179], [3.894, 0.33, 23.854], [2.144, 3.1, 22.094], [0.393, 2.773, 23.907], [8.938, 0.661, 19.81], [5.64, 0.38, 21.896], [3.893, 8.025, 23.912], [7.475, 4.869, 20.094], [2.143, 8.35, 22.097], [2.553, 7.336, 13.304], [5.644, 6.879, 23.494], [5.714, 2.131, 18.144], [1.998, 0.889, 16.646], [5.64, 1.626, 23.484], [8.457, 8.308, 16.169], [7.515, 0.529, 16.506], [0.384, 0.333, 23.854], [5.77, 0.806, 19.857], [9.402, 2.108, 18.393], [2.142, 5.718, 19.793], [9.246, 9.847, 18.25], [3.449, 6.993, 19.186], [0.612, 7.438, 16.981], [7.389, 5.583, 23.871], [9.141, 6.88, 23.493], [3.889, 2.772, 23.914], [3.893, 4.217, 22.388], [2.14, 0.378, 21.901], [0.409, 9.991, 20.254], [3.892, 5.582, 23.863], [7.398, 9.764, 20.094], [7.808, 7.044, 13.738], [3.911, 1.725, 19.957], [7.727, 2.978, 16.899], [5.428, 6.514, 14.754], [9.172, 10.238, 15.102], [2.971, 4.27, 14.046], [7.155, 10.221, 12.948], [6.047, 7.589, 18.419], [2.142, 4.487, 18.18], [0.826, 3.522, 13.907], [4.984, 4.644, 17.699], [5.848, 8.904, 16.124], [1.996, 9.695, 18.171], [4.1, 8.592, 17.9], [0.85, 2.652, 16.163], [5.53, 5.855, 19.515], [10.189, 6.285, 14.683], [1.496, 8.1, 14.904], [3.257, 5.692, 12.363], [4.548, 4.162, 15.494]]}, "structure_after_r2SCAN": {"cell_angstrom": [10.5, 10.5, 29.0], "elements": "O O Si O O O O Si O O O Si O O O Si O Si Si O O O O O O O Si O Si Si O O O Si O O Si O Si O Si O O O O Si O O Si O Si O O O O Si O O Si O O Si Si O O Si Si O Si Si O O O Hf O Hf O Hf Hf Hf Hf Hf O O O O O Hf O O O O O O O Hf O Hf O Hf O Hf O O Hf O Hf O Hf O O O Hf O O O O Hf O O O O O Hf O Hf Hf O O O Hf O Hf O O O O Hf O Hf O O O O O O Dy O Lu O O O O Dy O O O Lu O Dy O Dy Dy Dy", "tags": "01110110011110011111010011011001010100000110011000001100011110110000110111122212122222121112121122212221112212111122212212121121121111112222212111111111111111111111", "positions_angstrom": [[8.967, 6.445, 8.127], [6.775, 2.703, 15.184], [8.625, 3.54, 13.45], [5.012, 6.848, 9.611], [9.405, 0.626, 8.013], [4.402, 10.73, 15.719], [9.449, 4.943, 10.311], [9.169, 3.607, 6.258], [5.308, 5.463, 5.299], [1.584, 10.717, 15.283], [9.78, 4.473, 12.747], [10.34, 7.285, 13.413], [9.518, 8.919, 9.303], [7.286, 8.563, 7.891], [1.901, 3.538, 7.54], [5.691, 8.235, 15.023], [8.43, 0.526, 10.568], [1.954, 4.283, 8.945], [9.611, 0.062, 9.528], [3.058, 9.773, 9.874], [4.008, 9.13, 7.38], [3.531, 4.788, 9.232], [6.119, 5.39, 7.732], [0.86, 5.498, 8.8], [4.693, 0.336, 11.82], [8.046, 2.46, 12.41], [3.455, 10.267, 8.375], [4.381, 7.92, 15.92], [1.311, 1.937, 10.876], [6.698, 5.622, 6.18], [3.082, 10.198, 5.218], [0.471, 0.695, 10.181], [2.336, 0.606, 7.551], [5.747, 9.731, 12.338], [7.866, 4.524, 5.833], [9.533, 0.373, 13.044], [9.377, 0.523, 6.386], [7.292, 7.122, 5.824], [1.704, 3.716, 5.937], [3.676, 7.601, 5.084], [1.979, 0.696, 5.956], [5.182, 8.93, 13.638], [5.793, 6.205, 11.939], [3.804, 6.419, 7.264], [4.608, 0.813, 8.898], [7.808, 6.114, 14.509], [2.926, 1.754, 10.783], [8.884, 2.026, 5.934], [8.414, 7.812, 8.801], [9.402, 3.874, 7.843], [4.685, 5.792, 8.455], [0.396, 0.261, 5.809], [1.186, 3.228, 9.889], [7.451, 4.699, 13.76], [2.661, 4.949, 5.374], [9.754, 5.168, 8.748], [0.123, 4.007, 5.576], [1.523, 4.994, 11.739], [8.321, 0.854, 12.168], [5.956, 8.746, 11.112], [10.388, 6.914, 11.851], [7.172, 8.71, 6.257], [10.46, 5.319, 11.519], [1.001, 2.261, 12.402], [8.358, 9.813, 5.888], [4.127, 9.036, 5.763], [3.829, 6.07, 5.681], [2.122, 2.226, 5.381], [6.171, 7.176, 10.75], [3.927, 0.578, 10.438], [5.762, 9.239, 5.591], [7.642, 7.183, 10.094], [1.245, 4.698, 19.919], [6.257, 1.034, 16.11], [4.363, 2.741, 16.317], [4.813, 9.844, 22.101], [1.311, 5.962, 23.581], [3.06, 2.007, 23.204], [1.12, 8.908, 18.33], [8.308, 4.6, 22.111], [8.2, 9.314, 17.572], [3.061, 7.259, 23.209], [10.051, 6.01, 21.629], [8.313, 8.407, 23.636], [10.048, 0.759, 21.618], [1.31, 8.405, 23.632], [9.748, 7.689, 18.346], [1.31, 4.596, 22.106], [8.488, 5.662, 15.916], [10.539, 5.278, 17.578], [9.461, 3.064, 14.757], [6.563, 8.729, 21.82], [4.736, 4.758, 19.962], [3.06, 6.009, 21.626], [4.789, 9.996, 19.967], [4.741, 3.51, 18.167], [8.308, 3.154, 23.634], [8.31, 9.846, 22.101], [10.057, 3.483, 21.817], [10.174, 6.05, 19.494], [10.06, 8.729, 21.817], [1.309, 9.844, 22.102], [8.305, 0.712, 23.575], [2.604, 2.147, 18.303], [10.202, 6.873, 16.28], [1.481, 7.348, 19.574], [10.056, 2.009, 23.203], [6.559, 3.483, 21.82], [3.242, 0.703, 19.604], [6.562, 6.011, 21.627], [6.386, 10.454, 17.941], [10.925, 8.67, 13.936], [1.324, 3.696, 17.751], [8.275, 2.177, 19.838], [4.812, 0.71, 23.574], [3.062, 3.48, 21.814], [1.311, 3.153, 23.626], [9.84, 1.034, 19.508], [6.558, 0.76, 21.616], [4.811, 8.404, 23.631], [8.42, 5.211, 19.833], [3.061, 8.73, 21.817], [2.91, 7.429, 13.097], [6.562, 7.258, 23.214], [6.555, 2.383, 17.806], [2.831, 1.251, 16.352], [6.558, 2.005, 23.204], [9.207, 8.576, 16.002], [8.322, 0.761, 16.344], [1.302, 0.712, 23.574], [6.632, 1.142, 19.548], [10.246, 2.511, 18.134], [3.065, 6.01, 19.531], [10.167, 10.236, 17.94], [4.428, 7.279, 19.075], [1.448, 7.923, 16.621], [8.307, 5.963, 23.591], [10.059, 7.26, 23.213], [4.807, 3.152, 23.633], [4.811, 4.596, 22.108], [3.058, 0.757, 21.621], [1.301, 10.346, 19.981], [4.81, 5.962, 23.583], [8.3, 10.119, 19.778], [8.705, 7.177, 13.721], [4.793, 2.066, 19.669], [8.442, 3.189, 16.725], [6.32, 6.725, 14.783], [9.987, 10.415, 14.966], [3.568, 4.427, 13.772], [7.025, 10.571, 12.802], [6.923, 7.895, 18.147], [3.06, 4.82, 17.9], [1.332, 3.83, 13.802], [5.92, 4.895, 17.372], [6.652, 9.279, 15.794], [2.9, 10.053, 17.889], [4.942, 8.86, 17.821], [1.67, 3.022, 15.936], [6.465, 6.107, 19.196], [10.967, 6.157, 14.492], [2.598, 8.671, 14.682], [3.59, 5.824, 12.07], [5.312, 4.357, 15.047]]}, "notes_on_the_results": {"known_limit": "Where our DFT code holds a lanthanide's 4f shell in the core, it uses pslibrary's PAW files with an added f projector. That projector was set by agreement with VASP, so a repeat in VASP isn't wholly independent. "}, "run_times": ["melt and quench of 2 cells with the learned potential PET-MAD, 64 runs (164 atoms): 1,991 to 6,834 s each on 4 vCPUs (AMD EPYC, Intel Xeon).", "r²SCAN relaxation in our DFT code, 128 runs (164 atoms): 151 to 884 s each on 16 vCPUs (AMD EPYC, Intel Xeon).", "HSE06 single point in our DFT code, 4 runs (164 atoms): 485 to 964 s each on 16 vCPUs (AMD EPYC, Intel Xeon)."]}